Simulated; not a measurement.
{"formula": "Y5Mg4Hf", "space_group": "P4/mmm", "property": "plasma frequency and Fermi velocity", "method": {"name": "r²SCAN", "program": "The DFT code and BoltzTraP2 26.3.1", "known_error": "In our tests on 28 metals, its plasma frequencies missed the measured ones by 13% in the median and were mostly too high, most of all in the magnets Fe and FeSn, at 1.7 and 2.6 times the measured."}, "notes": ["BoltzTraP2 interpolated the bands from 525 irreducible k-points. The sums over the Fermi surface are at 300 K, without spin–orbit coupling. The plasma frequency is Drude's, unscreened. All electrons are taken to have one mean free path λ, which isn't calculated. Correlations that make electrons heavier are left out.", "These are the figures of the magnetic order that is given, and can change much with that order."], "caution": "The crystal's structure or ground state is in some doubt; see the notes after the results.", "structure": {"cell": {"a": 3.609, "c": 21.162}, "sites": [["Y", "1a", 0, 0, 0], ["Y", "2g", 0, 0, 0.1938], ["Y", "2g", 0, 0, 0.3987], ["Mg", "2h", 0.5, 0.5, 0.0971], ["Mg", "2h", 0.5, 0.5, 0.2939], ["Hf", "1d", 0.5, 0.5, 0.5]], "relaxed_in": "r²SCAN", "starting_structure": "a calculated one from the Alexandria database"}, "values": {"plasma_frequency_eV": 2.48, "rms_fermi_velocity_1e5_m_per_s": 2.86, "resistivity_times_mean_free_path_1e-16_ohm_m2": 25.3, "lowest_plasma_frequency_eV": 2.09, "highest_plasma_frequency_eV": 2.65, "resistivity_times_mean_free_path_along_best_axis_1e-16_ohm_m2": 22.4, "resistivity_times_mean_free_path_along_worst_axis_1e-16_ohm_m2": 34.2, "spin_polarisation_of_current_percent": -18}, "ground_state": {"method": "r²SCAN", "program": "dft", "energy_above_hull_meV_per_atom": 62, "magnetic_order": "ferromagnetic", "kind_of_order_is_decided_in_this_method": false}, "notes_on_the_results": {"notes": ["The plasma frequency is 2.65 eV in the ab plane and 2.09 along c, with a root mean square of 2.48.", "The resistivity times λ is 22.4 × 10⁻¹⁶ Ω m² in the ab plane and 34.2 along c, with a harmonic mean of 25.3.", "The mean plasma frequency is 1.59 eV for the majority spin and 1.90 eV for the minority spin, which add in squares. In these sums the two spins have 0.46 and 0.33 states per eV and atom, with root-mean-square velocities of 2.40 and 3.41 × 10⁵ m/s. With one relaxation time, the current's spin polarisation is 18%, in favour of the minority spin.", "The remaining notes are on the crystal's structure and ground state.", "The magnetic order is undecided, since the lowest states are too close to rank with confidence. DFT often gives a metal weak moments that the real one lacks, so this one's may not be real."]}, "run_times": {"this_property": ["r²SCAN single point with band energies, 7 runs (10 atoms, 392 k-points, spin-polarised): from 21 s (bands at 45 k-points) to 55 s (bands at 320 k-points) on 16 vCPUs (AMD EPYC), summing to 4.8 min.", "BoltzTraP2, band interpolation and Boltzmann transport, 4 runs (10 atoms): from 6 s (20 bands, 45 irreducible k-points) to 12 s (21 bands, 525 irreducible k-points) on 4 vCPUs (AMD EPYC), summing to 34 s.", "Together these used 79 vCPU-minutes."]}}